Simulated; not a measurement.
{"formula": "Ir2MoIn", "space_group": "P4/mmm", "property": "plasma frequency and Fermi velocity", "method": {"name": "r²SCAN", "program": "The DFT code and BoltzTraP2 26.3.1", "known_error": "In our tests on 28 metals, its plasma frequencies missed the measured ones by 13% in the median and were mostly too high, most of all in the magnets Fe and FeSn, at 1.7 and 2.6 times the measured."}, "notes": ["BoltzTraP2 interpolated the bands from 288 irreducible k-points. The sums over the Fermi surface are at 300 K, without spin–orbit coupling. The plasma frequency is Drude's, unscreened. All electrons are taken to have one mean free path λ, which isn't calculated. Correlations that make electrons heavier are left out."], "structure": {"cell": {"a": 2.867, "c": 7.664}, "sites": [["Ir", "2g", 0, 0, 0.234], ["Mo", "1c", 0.5, 0.5, 0], ["In", "1d", 0.5, 0.5, 0.5]], "relaxed_in": "r²SCAN", "starting_structure": "a calculated one from the Alexandria database"}, "values": {"plasma_frequency_eV": 6.28, "rms_fermi_velocity_1e5_m_per_s": 7.12, "resistivity_times_mean_free_path_1e-16_ohm_m2": 9.19, "lowest_plasma_frequency_eV": 6.25, "highest_plasma_frequency_eV": 6.29, "resistivity_times_mean_free_path_along_best_axis_1e-16_ohm_m2": 8.95, "resistivity_times_mean_free_path_along_worst_axis_1e-16_ohm_m2": 9.69}, "ground_state": {"method": "r²SCAN", "program": "dft", "energy_above_hull_meV_per_atom": 81, "magnetic_order": "none"}, "notes_on_the_results": {"notes": ["The plasma frequency is 6.29 eV in the ab plane and 6.25 along c, with a root mean square of 6.28. On their own k-mesh, these sums have 0.47 states per eV and atom at the Fermi level.", "The resistivity times λ is 8.95 × 10⁻¹⁶ Ω m² in the ab plane and 9.69 along c, with a harmonic mean of 9.19."]}, "run_times": {"this_property": ["r²SCAN single point with band energies, 3 runs (4 atoms, 726 k-points): from 10 s (bands at 126 k-points) to 21 s (bands at 320 k-points) on 4 vCPUs (Intel Xeon), summing to 42 s.", "BoltzTraP2, band interpolation and Boltzmann transport, 2 runs (4 atoms, 7 bands): 11 s (126 irreducible k-points) and 11 s (288 irreducible k-points) on 4 vCPUs (AMD EPYC).", "Together these used 4.3 vCPU-minutes."]}}